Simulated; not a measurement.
{"formula": "NaCl", "space_group": "Fm-3m", "property": "the optical frequencies, with the atoms that move in each", "method": {"name": "lattice dynamics at Γ, starting from the crystal as relaxed in r²SCANh", "program": "our DFT code", "run_in": "r²SCANh", "as_run": ["Our DFT code calculated the vibrations at Γ by perturbation theory in r²SCANh, for the relaxed crystal."], "in_general": "The harmonic frequencies at the zone centre of the primitive cell are calculated in the ground state's own method and magnetic order, for a metal or an insulator. They leave out the longitudinal shift, anharmonicity and the rest of the zone, so they can't show that a crystal is stable. Against 15 or more crystals' measurements, r²SCAN's and HSE06's highest frequency was typically 2 or 3% off, more if soft. Our DFT code gives the force constants, or VASP the forces on displaced atoms, from which our own scripts take them. The scripts impose the crystal's symmetry and the acoustic sum rule, and find the modes."}, "notes": ["Our DFT code calculated the vibrations at Γ by perturbation theory in r²SCANh, for the relaxed crystal."], "values": {"lowest_optical_vibration_at_Γ_in_cm⁻¹": 173, "highest_vibration_at_Γ_without_the_longitudinal_shift_in_cm⁻¹": 173}, "structure": {"cell": {"a": 5.606}, "sites": [["Na", "4a", 0, 0, 0], ["Cl", "4b", 0.5, 0.5, 0.5]], "relaxed_in": "r²SCANh", "starting_structure": "a measured one from the Crystallography Open Database"}, "notes_on_the_results": {"notes": ["Optical vibrations at Γ in cm⁻¹: 173 (×3). Its kinetic energy is 61% Na and 39% Cl. In a polar crystal these are the transverse frequencies.", "Each element's frequency in cm⁻¹, if one of its atoms moved in every primitive cell, all in step, with the other atoms held, as a root mean square over sites and directions: Na 135 and Cl 108. That leaves out the forces between an atom and its own copies, the nearest 4.0 Å away, so an atom that moved alone could be far faster. The root mean square of all the frequencies at Γ, with the three acoustic ones as zero, is 122 cm⁻¹."]}, "run_times": {"this_calculation": ["Our DFT code, r²SCANh DFPT Γ-point phonons with their ground state (2 atoms, 6×6×6 k-mesh): 12 s on 16 vCPUs (Intel Xeon)."]}}